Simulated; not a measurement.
{"formula": "Zn2Mn(AsO4)2", "space_group": "P-1", "property": "refractive index and optical absorption", "method": {"name": "r²SCAN+U by independent particles, moved to HSE06's gap, without excitons, local fields, phonons or spin–orbit coupling", "program": "dft", "known_error": "We have no test on magnets, and in our tests on 54 other crystals with direct gaps over 1.2 eV, it missed the refractive index measured below the gap by 3% on average."}, "notes": ["In a magnet one shift for all transitions is crude, and those within an ion's own shell, which colour many such crystals, are missing.", "The onsets share the error of HSE06's gap. In our tests on eight chalcogenides of divalent manganese, HSE06 missed the measured gap by 0.3 eV on average, and was about 1 eV too narrow in the one oxide.", "The remaining notes are on the crystal's structure and ground state.", "In our tests on oxides of divalent Mn or Ni, the gap in r²SCAN with a U was mostly too narrow, by up to 1.8 eV.", "r²SCAN+U can choose the wrong magnetic order, or give one to a crystal that really has none."], "structure": {"cell": {"a": 5.291, "b": 5.272, "c": 6.626, "alpha": 73.4, "beta": 87.52, "gamma": 66.02}, "sites": [["Zn", "2i", 0.2846, 0.233, 0.3101], ["Mn", "1a", 0, 0, 0], ["As", "2i", 0.3515, 0.3843, 0.7772], ["O", "2i", 0.1079, 0.723, 0.6786], ["O", "2i", 0.2451, 0.217, 0.0009], ["O", "2i", 0.3378, 0.607, 0.1781], ["O", "2i", 0.3999, 0.1733, 0.6149]], "relaxed_in": "r²SCAN+U (U = 1.7 eV on Mn)", "starting_structure": "a calculated one from the Open Quantum Materials Database"}, "values": {"refractive_index_at_long_wavelengths": 1.81, "electronic_permittivity": 3.27, "refractive_index_at_589_nm": 1.84, "refractive_index_at_589_nm_by_polarisation": {"at 21° from c": 1.81, "at 20° from b": 1.85, "at 50° from a": 1.86}, "birefringence_at_long_wavelengths": 0.042, "birefringence_at_589_nm": 0.045, "abbe_number": 38, "onset_of_direct_absorption_at_1_per_μm_eV": 4.54, "onset_above_band_gap_eV": 1.47, "onset_of_direct_absorption_at_10_per_μm_eV": 5.38, "direct_absorption_at_589_nm_per_μm": 0, "efficiency_of_an_ideal_solar_cell_0.5_μm_thick_by_direct_absorption_percent": 0.5}, "ground_state": {"method": "r²SCAN+U", "program": "dft", "energy_above_hull_meV_per_atom": 9, "magnetic_order": "antiferromagnetic"}, "notes_on_the_results": {"notes": ["Every transition is moved up by 1.10 eV, which makes the least direct gap 3.07 eV, as in HSE06. That is also its band gap.", "The transition across r²SCAN+U's least direct gap is forbidden or nearly so: its Kane energy 2|p|²/m is under 0.01 eV. The first transition at that point whose mean Kane energy is 1 eV or more lies 1.50 eV higher.", "Direct absorption that is under 1 per μm, but can still matter in a thick piece, begins at the least direct gap of 3.07 eV.", "Some polarisation reaches 1 per μm at 4.08 eV, and at 4.77 eV all of them do, a spread of 0.68 eV. The first polarisation lies at 45° from a and the last at 18° from c, 67° apart.", "Sunlight (AM1.5G) offers 1.5 mA/cm² above the band gap of 3.07 eV, of which a film 500 nm thick on a mirror, with no reflection at its front, absorbs 0.2. With only the radiative loss of a perfect absorber with that gap, a film's efficiency would be 0.5%."]}, "run_times": {"this_property": ["HSE06 single point with band energies (26 atoms, 24 k-points, bands at 5 k-points, spin-polarised): 76 s on 16 vCPUs (AMD EPYC).", "r²SCAN+U single point with independent-particle optics, 2 runs (26 atoms, 140 k-points, spin-polarised): 89 s (1 k-point for the optics, 46 empty bands) and 40 min (83 empty bands) on 16 vCPUs (AMD EPYC).", "Together these used 11 vCPU-hours."]}}